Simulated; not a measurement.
{"formula": "La9In2Sn", "space_group": "P4/mmm", "property": "magnetic ground state among collinear orders", "method": {"name": "r²SCAN", "program": "dft", "known_error": "On metals with no moment on V to Ni or in an f shell in our tests, it told rightly whether a magnet has a net moment or is an antiferromagnet in 4 of 7, gave moments to 7 of 18 that have no magnetic order, and made weak magnets' moments several times too large. Its competing phases and elements may have used any of our builds. Put on one zero, their energies agreed within 0.13 meV per atom in nine of ten, but about one magnetic run in fifty ended in another state."}, "notes": ["The moments are spins alone, and a site's is that within a sphere whose radius is about 0.4 of its atom's shortest bond.", "A label such as La1 counts that element's sites, in the structure's order.", "The polarisation is averaged over about 0.1 eV.", "The values leave out spin–orbit coupling."], "caution": "Some of these results are doubtful; see the notes after them.", "values": {"magnetic_order": "ferromagnetic", "kind_of_order_is_decided_in_this_method": false, "net_moment_μB_per_formula_unit": 2.44, "magnetisation_T": 0.073, "site_moments_μB": {"La1": 0.22, "La2": 0.18, "La3": 0.16, "La4": 0.17, "Sn": -0.04}, "spin_polarisation_at_fermi_level_percent": 7, "list_of_orders": [{"order": "parallel spins", "energy_meV_per_magnetic_atom": 0}, {"order": "no moments", "energy_meV_per_magnetic_atom": 4.0}]}, "structure": {"cell": {"a": 5.071, "c": 15.211}, "sites": [["La", "1a", 0, 0, 0], ["La", "2e", 0, 0.5, 0.5], ["La", "2g", 0, 0, 0.3339], ["La", "4i", 0, 0.5, 0.1647], ["In", "2h", 0.5, 0.5, 0.3329], ["Sn", "1c", 0.5, 0.5, 0]], "relaxed_in": "r²SCAN", "starting_structure": "a calculated one from the Alexandria database"}, "ground_state": {"method": "r²SCAN", "program": "dft", "energy_above_hull_meV_per_atom": 2}, "notes_on_the_results": {"notes": ["By their coarse meshes of k-points, the list's energies can be several meV off.", "The magnetic order is undecided, since the lowest states are too close to rank with confidence. One of them has no moments, and the values are for another. DFT often gives a metal weak moments that the real one lacks, so this one's may not be real.", "This is the lowest state found from nine collinear starts. The list's distances and energies, per La, are from rougher runs with fewer k-points, on the structure relaxed from parallel spins. With the full k-points, and relaxed only where that promised a gain, the best other state lies 2.1 meV per La higher.", "Its states at the Fermi level have no value with spin–orbit coupling, since the ground state and the further runs with it and without it don't all have the same net moment, which may or may not be the coupling's doing."]}}